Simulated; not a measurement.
{"formula": "BiScS3", "space_group": "P2_1/m", "property": "point defect", "of": {"defect": "interstitial Bi"}, "method": {"name": "HSE06 supercell at one k-point, with the atoms held where r²SCAN+rVV10 left them after a search in PBEsol, and corrected for its size", "program": "VASP 6.6.1, with our DFT code for the band gap and the permittivities, and pydefect 0.10.1 for the correction"}, "notes": ["Charges from +3 to +1 were calculated, in a supercell of 50 atoms whose images lie 10.0 Å apart. There, at one mean-value k-point, away from Γ, VASP relaxed twelve defect structures with PBEsol, and then, with r²SCAN+rVV10, the best at each charge that the defect held. A relaxation stops, often at its first step in the second functional, once it is predicted to gain under 4 meV more in the first or 8 meV in the second, and that gain is counted. One that runs out of steps may have up to 50 meV left. The size correction (after Kumagai and Oba) uses a static permittivity of 13 to 47 by axis.", "Only its likeliest places were calculated, so a lower one may have been missed. Only the nearest neighbours are listed, so longer bonds may be left out.", "A shallow level's depth isn't the hybrid's own, since the model takes its mass and permittivity from the study in r²SCAN.", "The remaining notes are on the crystal's structure and ground state.", "Without spin–orbit coupling, the gap in r²SCAN+rVV10 of a compound of Pb, Bi or Po can be far wider than the real one, as it is in PbTe and Bi₂Te₃.", "With spin–orbit coupling a gap in r²SCAN+rVV10 is usually too narrow, so it needn't be nearer the real one than the gap without."], "caution": "Some of these results are doubtful; see the notes after them.", "values": {"host_band_gap_eV": 1.81, "stable_charges": [3, 2, 1, 0], "further_charges_may_be_stable": true, "transition_levels": [{"charges": "+3/+2", "above_valence_band_eV": 1.68, "below_conduction_band_eV": 0.13, "kind": "shallow donor"}, {"charges": "+2/+1", "above_valence_band_eV": 1.76, "below_conduction_band_eV": 0.06, "kind": "shallow donor"}, {"charges": "+1/0", "above_valence_band_eV": 1.8, "below_conduction_band_eV": 0.01, "kind": "shallow donor"}]}, "structure": {"cell": {"a": 6.365, "b": 3.831, "c": 10.6, "beta": 103.85}, "sites": [["Bi", "2e", 0.1316, 0.25, 0.1599], ["Sc", "2e", 0.2622, 0.25, 0.5174], ["S", "2e", 0.5184, 0.25, 0.3557], ["S", "2e", 0.7262, 0.25, 0.9698], ["S", "2e", 0.9536, 0.25, 0.6301]], "relaxed_in": "r²SCAN+rVV10", "starting_structure": "a calculated one from the Alexandria database"}, "ground_state": {"method": "r²SCAN+rVV10", "program": "our DFT code", "energy_above_hull_meV_per_atom": 50, "magnetic_order": "none"}, "notes_on_the_results": {"notes": ["VASP then ran HSE06 on two of the defect's structures and on the perfect cell, with the atoms held. Those are the states that were stable in r²SCAN or might become so, and the hybrid hasn't tested any other charge. The valence-band top is the perfect cell's highest level, moved by r²SCAN's step from its k-point to the true top, and the gap of 1.8 eV is HSE06's by our DFT code. These values leave out spin–orbit coupling, which narrows the ground state's gap by 0.29 eV.", "As the Fermi level rises through the gap, the defect's charge goes from +3 to +2, then +1, then 0. (+3/+2) is shallow: no deeper state of its electron was found, and a hydrogen-like model with a calculated band mass of 0.66 free-electron masses binds it by roughly 0.13 eV. (+2/+1) is shallow: no deeper state of its electron was found, and a hydrogen-like model with a calculated band mass of 0.66 free-electron masses binds it by roughly 0.056 eV. (+1/0) is shallow: no supercell had that charge, and a hydrogen-like model with a calculated band mass of 0.66 free-electron masses binds it by roughly 0.014 eV. No negative state was found to be stable in the gap.", "Counting from the valence-band top, the study from r²SCAN+rVV10's energies, in the same gap, has (+3/+2) shallow, about 0.13 eV from the conduction-band bottom by a hydrogen-like model; (+2/+1) shallow, about 0.056 eV from the conduction-band bottom by a hydrogen-like model; (+1/0) shallow, about 0.014 eV from the conduction-band bottom by a hydrogen-like model.", "At a charge of +3, it has 6 S at 2.65 to 2.93 Å.", "In HSE06 some of the charge is in a band at a charge of +2, so that state is left out.", "No run was made at a charge of 0, so a deeper state there isn't ruled out. No run was made at a negative charge, since the search stops where PBEsol shows no level of the defect's own for more electrons, so such a state isn't ruled out. The search stops at a charge of +3, though the defect has more electrons to lose. So a level may be missing where the Fermi level is low.", "These further numbers aren't settled. A state at a charge of +2 isn't counted, since some of the charge is in a band. If it is counted, then by HSE06's own states, at +3 and +2, (+3/+2) lies 0.25 eV below the conduction-band bottom. The energy of so spread an electron depends on the cell. At its one k-point, the perfect crystal's lowest empty level lies 0.11 eV above the conduction-band bottom, and the electron gains up to 0.10 eV by exchange with itself."], "on_the_method": {"known_error": "This sort of defect wasn't checked systematically, but donors' levels deeper than 0.1 eV were 0.3 eV from measured ones on average, and anion vacancies' 0.5 eV."}}, "run_times": {"this_property": ["Our DFT code, r²SCAN single point, 2 runs (10 atoms): 9 s (36 k-points) and 20 s (150 k-points) on 4 vCPUs (AMD EPYC).", "Our DFT code, r²SCAN single point with band energies (10 atoms, 36 k-points, bands at 101 k-points): 8 s on 16 vCPUs (AMD EPYC).", "Our DFT code, r²SCAN single point with band energies, 2 runs (10 atoms, 36 k-points): 10 s (bands at 24 k-points) and 13 s (bands at 10 k-points) on 4 vCPUs (AMD EPYC).", "Our DFT code, HSE06 single point with band energies (10 atoms, 60 k-points, bands at 1 k-point): 2.0 min on 16 vCPUs (AMD EPYC).", "Our DFT code, r²SCAN single point with band energies (10 atoms, 80 k-points, bands at 4 k-points): 11 s on 4 vCPUs (AMD EPYC).", "Our DFT code, r²SCAN DFPT Γ-point phonons, permittivity and Born charges with their ground state (10 atoms, 60 k-points, further k-points of its own for the field's response): 32 s on 16 vCPUs (AMD EPYC).", "pydefect, finite-size charge corrections, 18 runs: 2 to 3 s each on 4 vCPUs (AMD EPYC), summing to 52 s.", "Its runs, timed or not, include those on the perfect crystal, and the semilocal search for the defect's structures."]}}